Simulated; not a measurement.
{"formula": "Ni2HfAl", "space_group": "Fm-3m", "property": "relaxed structure and ground state", "method": {"name": "HSEsol", "program": "dft", "in_general": "The crystal is relaxed with density functional theory in a plane-wave PAW code, using HSEsol, a hybrid of PBEsol with a quarter of exact exchange at short range, with spin. DFT starts from a learned potential's guess (PET-MAD or PET-OMat) where that lies near the starting structure, and from the starting structure too where the guess goes far. A few collinear magnetic orders are tried wherever a moment survives, and the relaxation keeps the starting symmetry unless such an order lowers it. All this is at 0 K, for perfectly ordered crystals, without zero-point energy, spin–orbit coupling, a Hubbard U or long-range dispersion forces. Here r²SCAN relaxes each crystal first and searches its magnetic orders. HSEsol then relaxes it again on a coarser k-mesh, and its energy is corrected to the usual mesh by the change that r²SCAN shows between the two. In HSE06, where we tested it, that leaves an error of about 2 meV per atom in an insulator, and up to 20 in a metal. Where both functionals give a crystal no moments and a gap of over 0.15 eV, and r²SCAN shows that the coarser mesh displaces its structure, that is corrected in the same way.", "caveats": ["Elemental Ni's magnetic order and energy are in doubt, since its d orbitals have several states. In our tests in HSE06, a ferromagnet of lower symmetry lay 0.05 eV per atom below the cubic one that was compared.", "HSEsol keeps HSE06's screening length, which HSE06's authors chose partly by its agreement with 13 solids' measured band gaps."]}, "notes": ["HSEsol began from r²SCAN's result, and ran on a coarser k-mesh. Its energy is corrected to the usual mesh by the change that r²SCAN shows between the two, which in a metal leaves it uncertain by 5 to 20 meV per atom.", "Elemental Ni's magnetic order and energy are in doubt, since its d orbitals have several states. In our tests in HSE06, a ferromagnet of lower symmetry lay 0.05 eV per atom below the cubic one that was compared."], "structure": {"cell": {"a": 6.003}, "sites": [["Ni", "8c", 0.25, 0.25, 0.25], ["Hf", "4a", 0, 0, 0], ["Al", "4b", 0.5, 0.5, 0.5]], "relaxed_in": "HSEsol", "starting_structure": "a calculated one from the Materials Project", "before_relaxation": {"space_group": "Fm-3m", "cell": {"a": 6.03}, "sites": [["Ni", "8c", 0.25, 0.25, 0.25], ["Hf", "4a", 0, 0, 0], ["Al", "4b", 0.5, 0.5, 0.5]]}}, "values": {"volume_Å3_per_atom": 13.52, "density_g_per_cm3": 9.91, "formation_energy_eV_per_atom": -0.671, "band_gap_eV": 0.0, "magnetic_order": "ferromagnetic", "net_spin_moment_μB_per_formula_unit": 0.6, "largest_atomic_spin_moment_μB": 0.25}, "notes_on_the_results": {"notes": ["Relaxed Ni₂HfAl: space group Fm-3m, 4 atoms in the primitive cell, 13.52 Å³ per atom, 9.91 g/cm³", "Neighbours: Ni has 4 Al at 2.60 Å, 4 Hf at 2.60 Å and 6 Ni at 3.00 Å. Hf has 8 Ni at 2.60 Å and 6 Al at 3.00 Å. Al has 8 Ni at 2.60 Å and 6 Hf at 3.00 Å.", "Formation energy: −0.671 eV per atom, from ferromagnetic fcc Ni (space group Fm-3m), hcp Hf (space group P6_3/mmc) and fcc Al (space group Fm-3m).", "Magnetism: ferromagnetic, with a net moment of 0.60 μB per formula unit (μ₀M = 0.129 T). The moments within atomic spheres, whose radii are about 0.4 of each atom's shortest bond and so grow with it, are Ni 0.25, Hf 0.04 μB. r²SCAN gives smaller moments or none. These came from a start with parallel high spins in HSEsol, which ended 3 meV per atom below its run from r²SCAN's state, before any atom moved. Opposed spins of that size weren't tried, so they may lie lower.", "r²SCAN had relaxed the crystal to 13.79 Å³ per atom.", "Band gap (HSEsol): none, so it is a metal."]}, "run_times": {"this_calculation": ["r²SCAN single point, 21 runs: from 3 s (4 atoms, 6×6×6 k-mesh, spin-polarised) to 17 s (8 atoms, 256 k-points, spin-polarised, light settings) on 4 vCPUs, summing to 2.5 min.", "r²SCAN relaxation, 2 runs (4 atoms): 4 s (9×9×9 k-mesh, 3 steps) and 7 s (16×16×16 k-mesh, 4 steps) on 4 vCPUs.", "HSEsol single point, 3 runs (4 atoms, 432 k-points): from 31 s to 81 s (spin-polarised) on 16 vCPUs (AMD EPYC), summing to 3.2 min.", "HSEsol relaxation, 2 runs (4 atoms, 432 k-points, 4 steps): 1.9 min and 8.3 min (spin-polarised) on 16 vCPUs (Intel Xeon).", "Together these used 3.7 vCPU-hours."]}}